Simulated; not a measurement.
{"fragment": "Cu(CH3N(CH3)CH2C(CH3)O)(dmap)", "formula": "CuC10H23N2O2", "abbreviations": {"dmap": "1-dimethylamino-2-propoxide, C5H12NO"}, "face": "θ-CuAl₂(001)", "about": "Part of a network of reactions for the thermal atomic layer deposition of CuAl2 on itself. The slab was cut from the crystal at rev-vdW-DF2's lattice (a = 6.044, c = 4.870 Å), and is 7.1 Å thick, with its lowest 55% of atoms held and Al outermost. In rev-vdW-DF2 it had the lowest surface energy of 29 endings of 9 low-index faces that aren't polar, each in its smallest cell, at chemical potentials midway between those of the film's equilibria with its two neighbouring solids. In rev-vdW-DF2's tests of this slab with Cl, CO and an adatom, a finer k-mesh than the energies' moved an energy of adsorption by up to 0.07 eV (5.8%), a wider cell (where the site was the same) by 0.02 eV (1.8%), and more held layers by 0.10 eV (8.0%), where the percentages are of those energies' mean size. The film is taken to be this form of the crystal, though it may grow in another, or be amorphous.", "method": "Plane-wave PAW DFT. rev-vdW-DF2 made the structures and vibrations, from starts that learned potentials proposed, and r²SCAN+rVV10, optB88-vdW and RPBE are single points on those structures. optB88-vdW is close kin to rev-vdW-DF2, so their agreement shows little, and RPBE has no dispersion, so it binds large fragments too weakly. A star marks what is adsorbed. Each fragment is alone in its cell on a clean face, where a film that grows is crowded and rough. Energies are electronic, with no zero-point energy unless they say so. The slab is Al80Cu30, with its lowest 60 atoms held, in a cell of 1.83 nm² by 25 Å, with a dipole correction. Its k-mesh is 2×2 shifted for structures and 3×3 for energies, which are extrapolated from a Gaussian smearing of 0.2 eV. Each energy had a search for lower electronic states. rev-vdW-DF2's also tested for a magnet, and the other methods have spin only where it found one. Free molecules and solids were relaxed in rev-vdW-DF2 too, in cells and meshes of their own, and each method has one cutoff for them and the slab. Atoms count as bonded within 1.22 times the sum of their covalent radii plus 0.1 Å, and hollows of different stacking aren't told apart. Wavenumbers are with the slab held still, so by the reduced mass the stretch of a bond to one of its atoms is too low, by up to about half where that atom is much the lighter.", "search": "The learned potential PET-MAD relaxed 112 starts, which were made by docking it at random sites. It then tried 96 changes to the lowest. Another learned potential relaxed 144 more starts. DFT relaxed 6 of the proposed structures. Its state came from none of those searches' starts, but from a second search or a saddle's descent.", "known_errors": ["Against 9 binding energies of H, O and small molecules on Ru, Rh and Ir, derived from measurements, the mean absolute error was 0.33 eV (29% of the mean size) in rev-vdW-DF2, 0.49 (43%) in r²SCAN+rVV10, 0.33 (29%) in optB88-vdW and 0.29 (25%) in RPBE. In rev-vdW-DF2, all of them were too strong. RPBE's error is mostly that of NH₃ and two alkanes, which it binds too weakly or not at all. In rev-vdW-DF2, 7 differences between them of over 0.2 eV (0.61 on average) were 25% off, and 100% had the right sign. So rev-vdW-DF2 missed our pass mark (0.2 eV and 25%, with differences under 50% off and 85% right in sign). Trends between faces are barely tested. No measured case had a halogen, a precursor or a large ligand, or was on Mo or a compound.", "In all 26 whole reactions that were checked against tabulated enthalpies (of metal halides, carbonyls and RuO₄), all four methods put the way from the gaseous precursor to the film too far uphill, by a mean 1.6 to 1.9 eV a molecule (47% to 57% of the mean size). Their spread doesn't show this error, and how it's shared among the steps is unknown.", "A random 75 early fragments were searched again, about three times as hard and from another seed. In rev-vdW-DF2 that found a state over 0.1 eV lower (3% of a mean formation energy) in 6 of them, by at most 0.8 eV. The larger ones among them had had about 50 to 65 starts on PET-MAD, where later ones have 112."], "first_starts_that_became_something_else_on_PET-MAD": {"Cu(dmap)* + CH3N(CH3)CH2C(CH3)O*": 40, "Cu(CH3N(CH3)CH2C(CH3)O)* + dmap*": 10, "Cu(CH3N(CH3)CH2CH(CH3)OC(CH3)(O)CH2N(CH3)CH3)*": 1}, "formation_energy_eV": {"reaction": "Cu(solid) + 10 CH4(g) + 2 H2O(g) + 2 NH3(g) → Cu(CH3N(CH3)CH2C(CH3)O)(dmap)* + 13.5 H2(g)", "rev-vdW-DF2": 6.05, "r²SCAN+rVV10": 7.0, "optB88-vdW": 5.58, "RPBE": 10.85, "range": "5.27 eV, 72% of their mean size (1.42 eV without RPBE)", "signs": "agree"}, "in_rev-vdW-DF2": {"bonded": "Cu to 4 Al and 1 Cu; O to 1 Al; N to 1 Al; C to 1 Al; O to 2 Al", "bonds_to_the_slab_Å": {"Cu1–Cu(s)": [2.4], "Cu1–Al(s)": [2.47, 2.59, 2.84, 2.94], "O8–Al(s)": [1.82], "N12–Al(s)": [2.26], "C25–Al(s)": [2.13], "O26–Al(s)": [1.85, 1.94]}, "own_bonds_Å": {"C2–C6": 1.53, "C6–O8": 1.42, "C6–C9": 1.53, "C9–N12": 1.5, "N12–C13": 1.49, "N12–C17": 1.48, "C21–C25": 1.52, "C25–O26": 1.5, "C25–C27": 1.54, "Cu1–N30": 2.12, "C27–N30": 1.51, "N30–C31": 1.48, "N30–C35": 1.48}, "bader_charge_e": -2.65, "bader_charges_e": {"Cu1": -0.08, "C2": 0.01, "C6": 0.56, "O8": -1.34, "C9": 0.27, "N12": -1.08, "C13": 0.28, "C17": 0.28, "C21": 0.01, "C25": -0.15, "O26": -1.44, "C27": 0.25, "N30": -0.92, "C31": 0.3, "C35": 0.29}, "work_function_eV": {"clean": 4.06, "with_it": 2.9}, "d_band_centre_of_the_bonded_atoms_when_clean_eV": -3.83, "largest_move_of_a_slab_atom_Å": 0.47, "poses_and_their_eV_above_it_on_the_structures_mesh": [["Cu to 4 Al and 1 Cu; O to 1 Al; N to 1 Al; C to 1 Al; O to 2 Al", 0.0], ["Cu to 3 Al and 1 Cu; O to 2 Al (×2); N to 1 Al", 0.19], ["Cu to 4 Al and 1 Cu; O to 1 Al; C to 1 Al; O to 2 Al; N to 1 Al", 0.38], ["Cu to 2 Al; O to 1 Al; C to 1 Al; O to 2 Al", 0.58], ["Cu to 3 Al; O to 2 Al (×2); C to 1 Al", 0.6]], "structure_Å": "Cu1 0.00 0.00 1.36; C2 -0.46 3.57 3.67; H3 -0.75 4.35 2.95; H4 -0.30 4.04 4.66; H5 -1.31 2.87 3.75; C6 0.79 2.83 3.20; H7 1.05 2.09 3.98; O8 0.55 2.11 2.00; C9 1.95 3.82 3.08; H10 2.13 4.23 4.10; H11 1.66 4.66 2.43; N12 3.25 3.28 2.57; C13 4.33 4.20 3.02; H14 5.28 3.88 2.58; H15 4.40 4.17 4.12; H16 4.11 5.22 2.69; C17 3.54 1.94 3.12; H18 3.52 1.97 4.23; H19 2.81 1.22 2.74; H20 4.54 1.63 2.79; C21 2.03 -4.10 2.91; H22 2.81 -4.64 2.35; H23 1.54 -4.83 3.57; H24 2.54 -3.35 3.54; C25 0.99 -3.51 1.96; O26 1.64 -2.45 1.12; C27 -0.18 -2.81 2.68; H28 -0.37 -3.35 3.63; H29 -1.10 -2.87 2.07; N30 -0.04 -1.34 3.01; C31 1.15 -1.08 3.84; H32 1.13 -0.03 4.17; H33 1.16 -1.72 4.74; H34 2.06 -1.25 3.25; C35 -1.25 -0.95 3.76; H36 -1.21 0.13 3.99; H37 -2.14 -1.14 3.15; H38 -1.32 -1.51 4.71; Cu(s) 0.11 0.44 -1.00; Al(s) 2.47 0.62 -0.10; Al(s) 0.35 -1.88 -0.21; Al(s) 0.11 2.64 0.32; Al(s) -2.22 0.39 0.06; Al(s) 3.24 3.14 0.31; Al(s) 0.49 -4.88 0.40; Al(s) 3.07 -2.85 0.02"}, "doubts": ["Some of these results are doubtful; see the notes after them."], "notes_on_the_results": {"doubts": ["It is 0.19 eV higher in rev-vdW-DF2 in the lowest pose found with no bond past the usual limit.", "In DFT 1 of its 6 starts didn't stay whole, and the lowest of those became Cu(CH3N(CH3)CH2C(CH3)O)* + dmap*, so this minimum may be a high and short-lived one, whose energy is no guide to how strongly the face binds it."]}, "run_times": ["a search for a fragment's poses with the learned potential PET-MAD (148 atoms): 1,546 s on 16 vCPUs (Intel Xeon).", "relaxations with a learned potential, and not DFT (148 atoms): 41 s on one shared H100.", "rev-vdW-DF2 relaxation of a slab, 7 runs (110 to 148 atoms): 31 to 834 s each on 16 vCPUs (AMD EPYC, Intel Xeon).", "rev-vdW-DF2 single point on a slab, with a search for lower electronic states, 3 runs (110 to 148 atoms): 31 to 518 s each on 16 vCPUs (AMD EPYC, Intel Xeon).", "r²SCAN+rVV10 single point on a slab, with a search for lower electronic states, 2 runs (110 to 148 atoms): 165 to 202 s each on 16 vCPUs (AMD EPYC).", "optB88-vdW single point on a slab, with a search for lower electronic states, 2 runs (110 to 148 atoms): 66 to 144 s each on 16 vCPUs (AMD EPYC).", "RPBE single point on a slab, with a search for lower electronic states, 2 runs (110 to 148 atoms): 41 to 192 s each on 16 vCPUs (AMD EPYC, Intel Xeon).", "rev-vdW-DF2 force constants of an adsorbate by finite differences in the DFT code, 7 runs (148 atoms): 667 to 1,696 s each on 16 vCPUs (AMD EPYC, Intel Xeon)."]}